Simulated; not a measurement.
{"formula": "Ag2ZnSiTe4", "space_group": "I-4", "property": "point defect", "of": {"defect": "Li on Zn's site"}, "method": {"name": "r²SCAN+rVV10 supercell at one k-point, searched from several starting structures in PBEsol, corrected for its size, and set against HSE06's band edges", "program": "VASP 6.6.1, with our DFT code for the band edges and the permittivity, and pydefect 0.10.1 for the correction", "known_error": "Twenty-four acceptors' levels were 0.26 eV from measured ones on average, and mostly too deep; formation energies were 0.5 eV off for Schottky and Frenkel pairs, nearly all in halides, and a like calculation of neutral oxygen vacancies was 0.8 eV off."}, "notes": ["Charges from +1 to −1 were calculated, in a supercell of 48 atoms whose images lie 11.6 Å apart. There, at one mean-value k-point, away from Γ, VASP relaxed six defect structures with PBEsol, and then, with r²SCAN+rVV10, the best at each charge that the defect held. A relaxation stops, often at its first step in the second functional, once it is predicted to gain under 4 meV more in the first or 8 meV in the second, and that gain is counted. One that runs out of steps may have up to 50 meV left. The size correction (after Kumagai and Oba) uses a static permittivity of 11.1 to 11.2 by axis.", "Only the nearest neighbours are listed, so longer bonds may be left out.", "The remaining notes are on the crystal's structure and ground state.", "r²SCAN+rVV10 puts Cu's and Ag's filled d levels too high, so such a compound's gap is typically 0.6 to 1.1 eV too narrow, and can close.", "With spin–orbit coupling a gap in r²SCAN+rVV10 is usually too narrow, so it needn't be nearer the real one than the gap without."], "structure": {"cell": {"a": 6.303, "c": 11.82}, "sites": [["Ag", "2a", 0, 0, 0], ["Ag", "2c", 0, 0.5, 0.25], ["Zn", "2b", 0, 0, 0.5], ["Si", "2d", 0, 0.5, 0.75], ["Te", "8g", 0.2242, 0.2593, 0.627]], "relaxed_in": "r²SCAN+rVV10", "starting_structure": "a calculated one, made by putting other elements into a structure from the Materials Project or the Crystallography Open Database and relaxing it with the learned potential PET-OMat"}, "values": {"host_band_gap_eV": 1.56, "stable_charges": [0, -1], "transition_levels": [{"charges": "0/-1", "above_valence_band_eV": 0.04, "below_conduction_band_eV": 1.51, "kind": "shallow acceptor"}], "formation_energy_with_fermi_level_at_valence_band_top_eV": {"0": 0.67, "-1": 0.72}, "formation_energy_with_fermi_level_in_mid_gap_eV": -0.06, "growth_for_these_energies": {"favours_the_defect": "most", "chemical_potentials_from_elements_at_0_K_eV": {"Li": -1.84, "Zn": -1.07}, "in_equilibrium_with": ["elemental Te", "solid ZnTe from the Materials Project", "solid Ag₈SiTe₆ from Alexandria", "solid LiSiTe₂ (structure by analogy)"]}}, "ground_state": {"method": "r²SCAN+rVV10", "program": "our DFT code", "energy_above_hull_meV_per_atom": 0, "magnetic_order": "none"}, "notes_on_the_results": {"notes": ["Aligned by the mean electrostatic potential, HSE06's valence-band top lies 0.28 eV below r²SCAN+rVV10's, and its conduction-band bottom 0.19 eV above r²SCAN+rVV10's, whose gap is 1.08 eV with the supercell's settings. These values leave out spin–orbit coupling, which narrows the ground state's gap by 0.18 eV. Unless it is said below, a deep level stays put while those edges move, so its depth changes by that edge's shift.", "The level (0/−1) is shallow: no deeper state of its hole was found by a search that began in PBEsol, and a hydrogen-like model with a calculated band mass of 0.4 free-electron masses binds it by roughly 0.044 eV.", "At a charge of −1, it has 4 Te at 2.65 Å, where Zn had 4 Te at 2.63 Å.", "With the Fermi level less than 0.84 eV below the conduction-band bottom its energy is below zero, so it would form until it had pushed the Fermi level back."]}, "run_times": {"this_property": ["Our DFT code, r²SCAN single point, 2 runs (8 atoms): 7 s (36 k-points) and 16 s (200 k-points) on 4 vCPUs (Intel Xeon).", "Our DFT code, r²SCAN single point with band energies, 3 runs (8 atoms): from 10 s (75 k-points, bands at 4 k-points) to 23 s (36 k-points, bands at 62 k-points) on 4 vCPUs (Intel Xeon), summing to 44 s.", "Our DFT code, HSE06 single point with band energies (8 atoms, 75 k-points, bands at 4 k-points): 75 s on 16 vCPUs (Intel Xeon).", "Our DFT code, r²SCAN DFPT Γ-point phonons, permittivity and Born charges with their ground state (8 atoms, 5×5×5 k-mesh, 6×6×6 k-mesh for the field's response in a reduced basis): 12 min on 16 vCPUs (Intel Xeon).", "pydefect, finite-size charge corrections, 5 runs: 2 to 3 s each on 4 vCPUs (Intel Xeon), summing to 11 s.", "Its runs, timed or not, include those on the perfect crystal, and any on an element, but not those behind its hull of competing phases."]}}